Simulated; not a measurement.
{"formula": "BaBe13", "space_group": "Fm-3c", "property": "optical response and colour of a metal", "method": {"name": "r²SCAN", "program": "dft", "known_error": "In our tests on 21 metals, its reflectance near 633 nm missed the measured one by 4 percentage points in the median, but by 19 to 28 in copper, TiN and AuAl₂, and in an earlier test by 38 in VN."}, "notes": ["The spectrum is that of independent particles, without local fields or spin–orbit coupling. The free electrons' damping isn't calculated, but taken as 0.1 eV. The transitions between bands are smeared by 0.1 eV, and their lifetimes, which would smooth peaks and dips, are left out.", "A reflectance is a flat surface's at normal incidence, and the colour is that of its mirror reflection in daylight. They and ε are means over polarisations. The film is free-standing and has that mean ε, and the sunlight is AM1.5G. The sphere is far smaller than the wavelength, and a value for a range is a mean over photon energy.", "The lowest plasmon is taken as the first energy at which ε₁ rises through zero with an ε₂ under 2, or under 5 if that zero is sharp. The strongest peak of energy loss can lie far higher. Over 8 eV ε₁ often grazes zero, so the plasmon can be many eV wide, and another zero could have counted. Its energy hasn't been tested against measurement."], "values": {"unscreened_plasma_energy_of_free_electrons_eV": 2.62, "lowest_plasmon_eV": 14.68, "interband_onset_eV": null, "reflectance_percent": {"450 nm": 45, "550 nm": 44, "633 nm": 50, "650 nm": 50}, "permittivity_at_633_nm": {"ε1": 1.4, "ε2": 17}, "interband_ε2": {"0.5 eV": 51, "0.75 eV": 36, "1 eV": 27, "1.25 eV": 40, "1.5 eV": 24, "2 eV": 17, "3 eV": 14, "5 eV": 8.7}, "colour_CIELAB": {"L*": 74, "a*": 3, "b*": 1, "C*": 4}, "sunlight_absorbed_by_an_opaque_piece_percent": 47, "daylight_through_a_10_nm_film_percent": 30, "absorption_of_a_small_sphere_in_water_um2_per_um3": {"400 to 700 nm": 15, "700 to 1350 nm": 5.3}, "mean_interband_ε2_from_800_to_2500_nm": 34}, "structure": {"cell": {"a": 10.624}, "sites": [["Ba", "8a", 0.25, 0.25, 0.25], ["Be", "8b", 0, 0, 0], ["Be", "96i", 0, 0.1074, 0.174]], "relaxed_in": "r²SCAN", "starting_structure": "a calculated one from the Materials Project"}, "ground_state": {"method": "r²SCAN", "program": "dft", "energy_above_hull_meV_per_atom": 36, "magnetic_order": "none"}, "notes_on_the_results": {"notes": ["The mean ε₁ first rises through zero at 0.61 eV, but with an ε₂ of 43 that is too damped to count as a plasmon. The lowest zero that is sharp, or has little loss, is the plasmon at 14.68 eV.", "Up to 8 eV, the mean ε₂ of the transitions between bands has local peaks of 40 at 1.2 eV and 17 at 4.2 eV. It is already over 1 at 0.3 eV, the lowest energy that is looked at, so no onset is given. A clear window, in which it stays under 1 just above the plasmon, is looked for only where the plasmon lies under 5 eV.", "The absorption of a small sphere of it in water has no strong, clear peak between 0.5 and 5 eV, but rises to 61 μm² per μm³ by 5 eV. The sphere's plasmon needs ε₁ near −3.5 and a small ε₂."]}, "run_times": {"this_property": ["r²SCAN single point with independent-particle optics (28 atoms, 6×6×6 k-mesh, 109 empty bands): 10 min on 4 vCPUs (AMD EPYC)."]}}